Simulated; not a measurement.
{"formula": "La17Al4V9N33", "space_group": "F-43m", "property": "band gap", "method": {"name": "HSE06, without phonons or spin–orbit coupling", "program": "dft", "known_error": "In our tests HSE06 left no gap in two magnets that are measured to have one of about 1 eV or more."}, "notes": ["The calculation keeps the crystal's symmetry, so it could miss a gap that needs orbitals or charges to order, or atoms to pair.", "The remaining notes are on the crystal's structure and ground state.", "r²SCAN can give a metal moments that are too large, or that the real one lacks, and can choose the wrong order."], "values": {"band_gap_eV": 0.0}, "structure": {"cell": {"a": 15.656}, "sites": [["La", "4a", 0, 0, 0], ["La", "16e", 0.8406, 0.8406, 0.8406], ["La", "24f", 0.2412, 0, 0], ["La", "24g", 0.045, 0.25, 0.25], ["Al", "16e", 0.4294, 0.4294, 0.4294], ["V", "4c", 0.25, 0.25, 0.25], ["V", "16e", 0.1148, 0.1148, 0.1148], ["V", "16e", 0.6153, 0.6153, 0.6153], ["N", "4b", 0.5, 0.5, 0.5], ["N", "16e", 0.1814, 0.1814, 0.1814], ["N", "16e", 0.6791, 0.6791, 0.6791], ["N", "48h", 0.1385, 0.1385, 0.5014], ["N", "48h", 0.1383, 0.1383, 0.0034]], "relaxed_in": "r²SCAN", "starting_structure": "a guess, made by putting other elements into another crystal's structure, and relaxing or resizing it with learned potentials"}, "ground_state": {"method": "r²SCAN", "program": "dft", "energy_above_hull_meV_per_atom": 9, "band_gap_eV": 0.0, "magnetic_order": "antiferromagnetic"}, "notes_on_the_results": {"notes": ["The bands touch, cross or nearly do, so any gap is under 0.05 eV.", "The band edges aren't followed once the gap has closed, so how far the bands overlap or have crossed is unknown.", "The remaining notes are on the crystal's structure and ground state.", "The ground state's Fermi level lies about 0.7 eV above a gap of about 1.5 eV, with 18 electrons between them for every 126 atoms."]}, "run_times": {"this_property": ["HSE06 single point with band energies, 2 runs (126 atoms, 4 k-points, bands at 3 k-points, spin-polarised): 8.6 to 8.8 min each on 32 vCPUs (Intel Xeon).", "PBEsol+U single point, 5 runs (126 atoms, 2 k-points, spin-polarised): 74 s to 2.2 min each on 4 vCPUs (Intel Xeon), summing to 9.1 min.", "PBEsol+U search for the lowest filling of the orbitals (126 atoms, 2 k-points, spin-polarised, light settings): 1.9 min on 16 vCPUs (Intel Xeon).", "Together these used 10 vCPU-hours."]}}